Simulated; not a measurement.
{"formula": "YCoGa6", "space_group": "P4/mmm", "property": "optical response and colour of a metal", "method": {"name": "r²SCAN", "program": "dft", "known_error": "In our tests on 21 metals, its reflectance near 633 nm missed the measured one by 4 percentage points in the median, but by 19 to 28 in copper, TiN and AuAl₂, and in an earlier test by 38 in VN."}, "notes": ["The spectrum is that of independent particles, without local fields or spin–orbit coupling. The free electrons' damping isn't calculated, but taken as 0.1 eV. The transitions between bands are smeared by 0.1 eV, and their lifetimes, which would smooth peaks and dips, are left out.", "A reflectance is a flat surface's at normal incidence, and the colour is that of its mirror reflection in daylight. They and ε are means over polarisations. The film is free-standing and has that mean ε, and the sunlight is AM1.5G. The sphere is far smaller than the wavelength, and a value for a range is a mean over photon energy.", "The lowest plasmon is taken as the first energy at which ε₁ rises through zero with an ε₂ under 2, or under 5 if that zero is sharp. The strongest peak of energy loss can lie far higher. Over 8 eV ε₁ often grazes zero, so the plasmon can be many eV wide, and another zero could have counted. Its energy hasn't been tested against measurement.", "The remaining notes are on the crystal's structure and ground state.", "r²SCAN puts the magnetic metals Cr, Fe and Co too low in energy beside many of their compounds, so one that has been made can seem unstable, most of all where that element is among its competing phases."], "values": {"unscreened_plasma_energy_of_free_electrons_eV": 5.01, "least_unscreened_plasma_energy_over_polarisations_eV": 4.45, "polarisation_of_plasmon_and_onset": "across c", "lowest_plasmon_eV": 14.66, "interband_onset_eV": null, "reflectance_percent": {"450 nm": 55, "550 nm": 57, "633 nm": 58, "650 nm": 58}, "permittivity_at_633_nm": {"ε1": 1.1, "ε2": 27}, "interband_ε2": {"0.5 eV": 76, "0.75 eV": 42, "1 eV": 26, "1.25 eV": 20, "1.5 eV": 25, "2 eV": 27, "3 eV": 21, "5 eV": 9.3}, "colour_CIELAB": {"L*": 81, "a*": 0, "b*": 2, "C*": 2}, "sunlight_absorbed_by_an_opaque_piece_percent": 39, "daylight_through_a_10_nm_film_percent": 17, "width_of_hyperbolic_range_eV": 0.0, "absorption_of_a_small_sphere_in_water_um2_per_um3": {"400 to 700 nm": 12, "700 to 1350 nm": 5.2}, "mean_interband_ε2_from_800_to_2500_nm": 33}, "structure": {"cell": {"a": 4.098, "c": 8.171}, "sites": [["Y", "1a", 0, 0, 0], ["Co", "1b", 0, 0, 0.5], ["Ga", "2h", 0.5, 0.5, 0.1459], ["Ga", "4i", 0, 0.5, 0.3395]], "relaxed_in": "r²SCAN", "starting_structure": "a calculated one from the Alexandria database"}, "ground_state": {"method": "r²SCAN", "program": "dft", "energy_above_hull_meV_per_atom": 38, "magnetic_order": "none"}, "notes_on_the_results": {"notes": ["The free electrons' plasma energy is 5.01 eV (5.3 across c and 4.5 along c). The plasmon is given for light polarised across c, where the crystal conducts best. That polarisation's ε₁ first rises through zero at 1.35 eV, but with an ε₂ of 20 that is too damped to count as a plasmon. The lowest zero that is sharp, or has little loss, is the plasmon at 14.66 eV.", "Up to 8 eV, the mean ε₂ of the transitions between bands has a local peak of 28 at 1.8 eV. For light polarised across c, the ε₂ of the transitions between bands is already over 1 at 0.3 eV, the lowest energy that is looked at, so no onset is given. A clear window, in which it stays under 1 just above the plasmon, is looked for only where the plasmon lies under 5 eV.", "At 633 nm, depending on the polarisation, it reflects 57% across c and 60% along c, a contrast of 3 points.", "The absorption of a small sphere of it in water has no strong, clear peak between 0.5 and 5 eV, but rises to 49 μm² per μm³ by 5 eV. The sphere's plasmon needs ε₁ near −3.5 and a small ε₂.", "From 2.77 eV to 2.97 eV, ε₁ is negative for one polarisation and positive for another, and that is the widest of several such stretches. But to count as hyperbolic it has to be larger in size than ε₂ in both, and no such range is 0.05 eV wide. Within that stretch it comes nearest at 2.88 eV, where ε is 1.2 + 20i across c and −5.0 + 18i along c."]}, "run_times": {"this_property": ["r²SCAN single point with independent-particle optics (8 atoms, 432 k-points, 105 bands, k·p interpolation between the k-points): 52 s on 4 vCPUs (AMD EPYC)."]}}